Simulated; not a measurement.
{"formula": "ScAl2CON", "space_group": "R-3m", "property": "effective masses", "method": {"name": "r²SCAN without spin–orbit coupling or phonons, as the bare bands' conductivity masses, averaged over each edge's carriers at 300 K", "program": "The DFT code and BoltzTraP2 26.3.1"}, "notes": ["A carrier's mass is the harmonic mean over directions.", "The distance to the next band is the least at one k-point, among the states within 0.1 eV of the edge.", "Values are capped at 50 mₑ. A heavier mass is only rough, and the interpolation's noise can make it far too light.", "Coordinates of k are in the reciprocal axes of the conventional cell."], "caution": "Some of these results are doubtful; see the notes after them.", "structure": {"cell": {"a": 3.226, "c": 44.404}, "sites": [["Sc", "3a", 0, 0, 0], ["Sc", "3b", 0, 0, 0.5], ["Al", "6c", 0, 0, 0.1172], ["Al", "6c", 0, 0, 0.2686], ["C", "6c", 0, 0, 0.1996], ["O", "6c", 0, 0, 0.3104], ["N", "6c", 0, 0, 0.0734]], "relaxed_in": "r²SCAN", "starting_structure": "a calculated one from the Materials Cloud three-dimensional crystals database, as copied in the data set Massive Atomic Diversity"}, "values": {"electron_mass_mₑ": 1.6, "electron_masses_by_direction_mₑ": {"in the ab plane": 1.3, "along c": 3.8}, "electron_density_of_states_mass_mₑ": 3.2, "effective_density_of_conduction_states_at_300_K_per_cm3": 1.4e+20, "conduction_bottom_at": "zone-boundary point k = (0, 0.5, 1)", "distance_to_the_next_conduction_band_eV": 0.12, "hole_mass_mₑ": 0.59, "hole_masses_by_direction_mₑ": {"in the ab plane": 0.39, "along c": "over 50"}, "hole_density_of_states_mass_mₑ": 1.7, "effective_density_of_valence_states_at_300_K_per_cm3": 5.6e+19, "valence_top_at": "Γ", "distance_to_the_next_valence_band_eV": 0.0}, "ground_state": {"method": "r²SCAN", "program": "dft", "energy_above_hull_meV_per_atom": 24, "magnetic_order": "none"}, "notes_on_the_results": {"notes": ["Holes, whose edge lies at Γ: 0.39 mₑ in the ab plane and over 22000 along c, with a harmonic mean of 0.59. Their density-of-states mass, with all bands and valleys, is 1.70 mₑ. Two bands meet at the edge.", "The gap of these bands, 0.43 eV, is well under HSE06's with spin–orbit coupling, 1.09, so their edges may be other states than the real ones, or have other shapes.", "The remaining notes are on the crystal's structure and ground state.", "In r²SCAN, a gap as narrow as this crystal's is often half the real one, or less."], "on_the_method": {"known_error": "These bands' gap is far from HSE06's, which our tests don't cover, and a light band's mass can then be off by a factor of two or more."}}, "run_times": {"this_property": ["r²SCAN single point with band energies, 2 runs (12 atoms, 200 k-points): 4 s (bands at 1 k-point) and 5 s (bands at 44 k-points) on 4 vCPUs (AMD EPYC).", "r²SCAN single point with band energies, 5 runs (12 atoms, 200 k-points): from 3 s (bands at 192 k-points) to 11 s (bands at 320 k-points) on 16 vCPUs (AMD EPYC), summing to 29 s.", "BoltzTraP2, band interpolation and Boltzmann transport (12 atoms, 4 bands, 643 irreducible k-points): 23 s on 4 vCPUs (AMD EPYC).", "Together these used 9.9 vCPU-minutes."]}}